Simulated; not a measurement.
{"formula": "Ag2BeSiS4", "space_group": "I-4", "property": "lattice thermal conductivity", "of": {"temperature_K": 300}, "method": {"name": "the phonons' Boltzmann equation with three-phonon, four-phonon and isotope scattering, and wave-like tunnelling between branches, on forces from r²SCAN", "program": "The DFT code, phono3py 4.13 and FourPhonon 1.3, with our own scripts for the force constants", "known_error": "In our test of r²SCAN near 300 K on 44 crystals that are bonded in three dimensions, it lay typically 13% above single crystals' measured values and 50% above polycrystals', and one in ten was off by a factor of 2."}, "notes": ["The crystal is taken as perfectly ordered, and any mixing of its elements on one kind of site, as in a solid solution, would usually lower the conductivity, and greatly if their masses differ widely.", "The conductivity is a mean over directions, for the perfect lattice as it is at 0 K, whether or not that survives to this temperature.", "The force constants were fitted to the forces in 178 randomly displaced supercells, with Born charges found by perturbation theory with r²SCAN.", "The strongest bonds set the cubic forces' share, which says little of a loosely held atom.", "The carriers' medians are weighted by the heat that each mode carries, and that of the free path needn't be the product of the other two. These medians follow whichever modes still carry the heat, so more scattering can raise them.", "Branches are counted from the lowest at each wavevector.", "The phonons' mesh has 1,210 wavevectors, and a listed mode's share of the heat is that of all its equivalent wavevectors together. The modes nearest Γ also stand for the longer waves that the mesh misses, so their shares, and those of the lowest frequencies, depend on the mesh. The four-phonon rates are sampled at random, so the lifetime and share of a mode that is scattered mostly that way can be far off.", "Tunnelling between branches is in the conductivity, and is left out of the shares of the heat and of the medians.", "The grains' walls are taken to scatter every phonon. The values by axis within one grain have the bulk crystal's tunnelling.", "An element's sites are numbered in the order in which the structure lists them.", "Wavevectors q are in the reciprocal axes of the conventional cell.", "The remaining notes are on the crystal's structure and ground state.", "r²SCAN puts Cu's and Ag's filled d levels too high, so such a compound's gap is typically 0.6 to 1.1 eV too narrow, and can close."], "caution": "Some of these results are doubtful; see the notes after them.", "structure": {"cell": {"a": 5.63, "c": 9.646}, "sites": [["Ag", "2a", 0, 0, 0], ["Ag", "2c", 0, 0.5, 0.25], ["Be", "2b", 0, 0, 0.5], ["Si", "2d", 0, 0.5, 0.75], ["S", "8g", 0.1858, 0.25, 0.6232]], "relaxed_in": "r²SCAN", "starting_structure": "a calculated one from the Alexandria database"}, "values": {"conductivity_W_per_m_K": 1.4, "conductivity_by_axis_W_per_m_K": {"a": 1.5, "b": 1.5, "c": 1.2}, "isotopically_pure_conductivity_W_per_m_K": 1.4, "conductivity_in_100_nm_grains_W_per_m_K": 1.2, "conductivity_by_axis_within_one_100_nm_grain_W_per_m_K": {"a": 1.2, "b": 1.2, "c": 1.0}, "frequency_below_which_heat_is_carried_in_100_nm_grains_cm-1": {"50%": 49, "90%": 238}, "percent_of_heat_by_the_lowest_three_branches_in_100_nm_grains": 52, "lattice_thermal_diffusivity_mm2_per_s": 0.76, "isochoric_heat_capacity_MJ_per_m3_K": 1.85, "heat_carriers": {"median_free_path_nm": 8.2, "median_speed_km_per_s": 1.6, "median_lifetime_ps": 7.0, "percent_of_heat_capacity_that_carries_half_the_heat": 1.9}, "frequency_below_which_heat_is_carried_cm-1": {"50%": 41, "90%": 227}, "percent_of_heat_by_frequency_cm-1": {"0 to 50": 61, "50 to 100": 15, "100 to 150": 6, "150 to 200": 7, "200 to 250": 5, "250 to 300": 2, "over 300": 4}, "percent_of_heat_by_branch": {"1": 18, "2": 26, "3": 16, "4": 5, "5": 6, "6": 4, "7 to 24": 25}, "modes_that_carry_the_most_heat": [{"branch": 2, "at": "q = (1/11, 0, 0)", "equivalent_wavevectors": 4, "frequency_cm-1": 15, "speed_km_per_s": 2.7, "lifetime_ps": 82, "percent_of_heat": 7.2}, {"branch": 3, "at": "q = (1/11, 0, 0)", "equivalent_wavevectors": 4, "frequency_cm-1": 27, "speed_km_per_s": 4.7, "lifetime_ps": 19, "percent_of_heat": 5.2}, {"branch": 3, "at": "q = (0, 0, 1/5)", "equivalent_wavevectors": 2, "frequency_cm-1": 30, "speed_km_per_s": 3.7, "lifetime_ps": 32, "percent_of_heat": 3.7}, {"branch": 1, "at": "q = (1/11, 0, 1/5)", "equivalent_wavevectors": 8, "frequency_cm-1": 17, "speed_km_per_s": 1.9, "lifetime_ps": 32, "percent_of_heat": 2.8}, {"branch": 2, "at": "q = (2/11, 0, 0)", "equivalent_wavevectors": 4, "frequency_cm-1": 28, "speed_km_per_s": 2.3, "lifetime_ps": 49, "percent_of_heat": 2.6}, {"branch": 1, "at": "q = (1/11, 1/11, 1/5)", "equivalent_wavevectors": 8, "frequency_cm-1": 21, "speed_km_per_s": 1.9, "lifetime_ps": 18, "percent_of_heat": 1.5}, {"branch": 3, "at": "q = (1/11, 1/11, 0)", "equivalent_wavevectors": 4, "frequency_cm-1": 37, "speed_km_per_s": 3.2, "lifetime_ps": 10, "percent_of_heat": 1.2}, {"branch": 2, "at": "q = (1/11, 0, 1/5)", "equivalent_wavevectors": 8, "frequency_cm-1": 22, "speed_km_per_s": 2.3, "lifetime_ps": 8.6, "percent_of_heat": 1.1}], "heat_capacity_weighted_anharmonic_linewidth_percent_of_frequency": 3.7, "cubic_forces_at_classical_thermal_displacements_percent_of_harmonic": 19, "four_phonon_percent_of_heat_carrying_phonons_scattering": 30, "tunnelling_percent_of_conductivity": 14}, "ground_state": {"method": "r²SCAN", "program": "dft", "energy_above_hull_meV_per_atom": 0, "magnetic_order": "none"}, "notes_on_the_results": {"notes": ["The conductivity would be 46% higher without four-phonon scattering, and 1% lower in the relaxation-time approximation.", "Our own correction for the longest sound waves, which phono3py's mesh samples poorly, gives 9% of the conductivity.", "Tunnelling isn't calculated again for the mean values without four-phonon scattering, with one isotope of each element and in grains, but is held at 0.19 W/(m K).", "By the fitted force constants, the lowest optical mode at Γ is 40 cm⁻¹, moving the atoms mostly perpendicular to c, with 84% of its kinetic energy on Ag (44% on Ag2 and 41% on Ag1) and 15% on S; and the lowest mode of the waves that double the cell, at q = (1/2, 0, 1/2), is 36 cm⁻¹, with 79% of its kinetic energy on Ag (40% on Ag1 and 39% on Ag2) and 18% on S. Under 40 cm⁻¹ the fit can be off by tens of cm⁻¹, and can hide a weak instability.", "A separate calculation of its harmonic spectrum, by frozen waves, found no imaginary mode at its own wavevectors."]}, "run_times": {"this_property": ["Drawing of randomly displaced supercells: 2 s on 4 vCPUs (AMD EPYC).", "r²SCAN single point, 66 runs: from 7 s (40 atoms, 9 k-points) to 19 s (40 atoms, 16 k-points) on 16 vCPUs (AMD EPYC), summing to 11 min.", "r²SCAN single point, 116 runs: from 8 s (24 atoms, 12 k-points) to 33 s (40 atoms, 2×2×2 k-mesh) on 4 vCPUs (AMD EPYC), summing to 35 min.", "r²SCAN DFPT permittivity and Born charges with their ground state (8 atoms, 5×5×5 k-mesh, further k-points of its own for the field's response): 11 s on 16 vCPUs (AMD EPYC).", "phono3py and FourPhonon, phonon Boltzmann transport with three-phonon scattering and randomly sampled four-phonon processes, after a fit of force constants to given forces (8 atoms, 1,210 three-phonon q-points): 2.2 min on 16 vCPUs (Intel Xeon).", "Together these used 6.0 vCPU-hours."]}}